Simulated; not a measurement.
{"material": "amorphous SiO₂/largely crystalline HfO₂ with an oxide layer of 75% Ce and 25% Sr", "family": "dipole layers between amorphous silica and largely crystalline hafnia", "design": {"dopant": "Sr", "codopant": "Ce", "share": 75}, "added_cations_1e14_per_cm2": {"Ce": 5.44, "Sr": 1.81}, "method": "Learned potentials made this structure. NEP89 quenched the two films, and PET-MAD relaxed them, and then, with every mass set to 25 u, melted the middle of the stack at 5000 K, held it at 3200 K for 4.5 ps, cooled it to 1400 K in 9 ps and then to 100 K, and relaxed it. r²SCAN at 500 eV (PAW, Γ point, dipole correction) then relaxed it for up to 12 steps, towards 0.12 eV/Å. Atoms tagged 0 stayed where the potentials put them, and those tagged 2 moved as one body. The undoped stacks' and crystalline oxides' values were calculated beforehand in the DFT code, with the same PAW files. A threshold shift is the vacuum step of a blank, which is the same stack with a layer of HfO₂, less this stack's.", "check_against_measurements": "This method missed its check: for six elements, differences between mean shifts were 0.32 V off, where 0.25 was allowed and predicting no change gives 0.44. That supports a large change's direction, and not its size. The other quantities are unchecked. No measured shift was compared for Ce. Measured with Sr alone, in other stacks: the most negative of five caps of unknown dose (Kirsch et al., Applied Physics Letters, 2008), whose shifts were 0.25 to 0.6 V in size (Sivasubramani et al., VLSI Symposium 2007).", "limits": "There is no silicon channel, gate metal or fixed charge, and the layer was put at the interface by hand. The potentials have no explicit long-range electrostatics. PET-MAD's energies favour large dipoles more than r²SCAN's do, so it probably exaggerates differences between layers. The slab's free faces can set its gap. The melt's height is fixed by an assumed volume for each oxide, which the added thickness mostly repeats.", "note": "This is one small glass. Its step scatters from glass to glass by 0.6 to 1.2 V, depending on the layer, so only the mean of many is a prediction. A state's shares are as the DFT code divides it among the atoms, and another division would give other shares.", "zero_of_the_shifts": "The blank only adds HfO₂ to HfO₂, which should shift nothing, yet its vacuum step lies 0.26 ± 0.05 V from that of the stack with no layer, for an unknown cause. So the zero of these shifts is unsure by about that much, and those from the blank were mostly more negative than the measured ones.", "threshold_shift_of_all_cells_V": {"mean": -0.599, "standard_error": 0.063, "cells": 122, "mean_from_the_stack_with_no_layer": -0.347}, "r2SCAN": {"vacuum_step_hafnia_less_silica_eV": -0.391, "slab_gap_eV": 0.493, "highest_filled_state_shares": {"O": 0.93, "Si": 0.0, "Hf": 0.05, "Ce": 0.02, "Sr": 0.0}, "lowest_empty_state_shares": {"O": 0.03, "Si": 0.0, "Hf": 0.0, "Ce": 0.97, "Sr": 0.0}, "threshold_shift_V": -1.504, "largest_force_left_eV_per_angstrom": 0.439, "dopants": {"Ce": {"effective_coordination_number": 4.3, "oxygen_bond_angstrom": 2.194, "share_of_its_oxygens_on_Si": 0.48, "share_of_its_oxygens_on_Hf": 0.48}, "Sr": {"effective_coordination_number": 5.99, "oxygen_bond_angstrom": 2.59, "share_of_its_oxygens_on_Si": 0.75, "share_of_its_oxygens_on_Hf": 0.58}}, "Si_O_Si_bridges": 37, "oxygens_on_one_Si": 22, "O_O_bonds": 0}, "structure_from_the_learned_potentials": {"cell_angstrom": [10.5, 10.5, 30.0], "elements": "O O O O Si Si O Si Si Si Si O O Si O O O O Si O O O Si O O O Si Si O Si Si Si Si O O O O Si O O O Si O Si O O O O Si O O O O O O Si Si O Si O O O O O Si O O O O Si O O Hf O O O O O O O O O O O O O O Hf O Hf O Hf O O Hf O O O O O Hf Hf O Hf O O O O O Hf O Hf Hf Hf O Hf O Hf O Hf O O O O O O Hf Hf Hf O Hf O O O Hf Hf Hf O O O O Hf Hf O O O Ce O O Ce O O O Ce Ce O Sr Ce O Ce O Sr O O O O", "tags": "1110011010111111010010010010010001010111011110111000001101001110101001011121111211222112221122121211212122222221122212121212111222121121211211121111111111111111111111", "positions_angstrom": [[1.562, 2.507, 10.25], [9.329, 4.144, 15.282], [0.67, 10.177, 14.534], [1.158, 9.436, 7.558], [10.282, 9.322, 8.364], [7.929, 9.348, 11.704], [7.303, 0.453, 18.117], [3.871, 9.848, 6.872], [9.025, 4.473, 13.727], [7.702, 5.45, 6.823], [3.975, 0.164, 9.728], [4.215, 7.486, 11.194], [1.504, 4.706, 11.468], [0.346, 9.364, 11.432], [1.197, 1.727, 16.321], [6.839, 7.551, 14.867], [6.388, 6.367, 6.624], [7.849, 3.676, 10.516], [8.786, 3.986, 9.216], [4.925, 8.612, 6.702], [10.293, 4.405, 9.538], [4.45, 1.598, 9.193], [5.206, 7.167, 7.385], [7.221, 2.725, 16.741], [5.641, 7.363, 8.95], [8.546, 9.056, 5.784], [1.841, 1.432, 11.488], [4.771, 2.083, 7.68], [7.656, 3.997, 6.089], [1.307, 4.117, 10.009], [1.164, 9.407, 5.946], [3.706, 4.853, 8.28], [9.131, 0.048, 6.187], [4.803, 4.806, 9.503], [3.899, 6.18, 7.345], [7.596, 10.071, 13.106], [9.299, 10.493, 7.817], [9.006, 7.723, 17.917], [6.613, 0.398, 15.653], [5.516, 3.389, 12.045], [9.624, 7.906, 7.903], [6.509, 6.034, 14.496], [1.576, 8.342, 11.588], [7.644, 1.18, 16.7], [5.21, 9.791, 10.292], [0.422, 7.996, 5.538], [0.555, 0.439, 11.844], [5.233, 5.696, 13.494], [5.46, 8.202, 10.374], [3.931, 3.467, 7.448], [6.352, 2.299, 7.548], [4.395, 0.877, 6.637], [0.125, 0.099, 5.48], [2.744, 9.601, 5.687], [7.652, 5.316, 13.446], [1.225, 5.254, 12.954], [9.46, 7.758, 6.268], [2.903, 0.366, 10.877], [7.792, 2.586, 6.894], [8.871, 6.288, 6.048], [9.452, 8.744, 12.043], [6.514, 5.151, 15.869], [6.905, 8.109, 11.182], [8.246, 1.367, 5.905], [5.206, 0.866, 14.884], [8.867, 2.793, 8.106], [3.735, 4.692, 15.831], [2.251, 5.004, 8.979], [7.91, 5.144, 8.429], [2.948, 7.763, 12.29], [3.472, 9.816, 8.46], [0.043, 9.44, 9.881], [0.451, 0.222, 17.542], [2.105, 7.362, 15.584], [1.48, 9.518, 24.517], [9.392, 3.908, 18.392], [2.951, 6.068, 20.936], [9.001, 2.946, 13.088], [5.574, 6.454, 20.455], [6.723, 6.02, 24.52], [4.726, 2.372, 15.325], [1.58, 4.184, 14.104], [1.795, 7.768, 22.7], [9.538, 9.523, 24.467], [9.534, 6.028, 24.474], [4.154, 10.264, 15.402], [3.185, 9.488, 20.882], [5.575, 0.771, 24.088], [4.325, 4.278, 22.507], [8.167, 6.024, 22.998], [7.87, 9.569, 20.884], [7.138, 7.776, 20.155], [4.325, 0.771, 22.502], [7.051, 4.273, 22.704], [8.256, 4.57, 16.977], [7.05, 0.772, 22.704], [7.988, 5.814, 20.867], [4.281, 6.03, 24.465], [2.055, 4.968, 18.223], [6.73, 4.509, 18.641], [5.579, 4.272, 24.091], [7.803, 0.888, 19.992], [7.049, 7.772, 22.706], [5.978, 4.458, 20.438], [1.798, 0.771, 22.7], [9.577, 0.772, 22.514], [9.537, 2.522, 24.468], [6.724, 9.522, 24.52], [1.796, 4.274, 22.694], [2.913, 9.52, 22.984], [4.282, 9.523, 24.457], [0.811, 1.026, 20.614], [2.357, 9.273, 15.116], [0.332, 0.77, 24.095], [9.576, 4.274, 22.515], [5.575, 7.771, 24.092], [9.266, 6.396, 17.06], [0.333, 4.271, 24.095], [1.809, 7.751, 19.218], [0.33, 7.769, 24.098], [5.504, 8.978, 19.691], [1.479, 6.017, 24.518], [9.358, 7.692, 19.523], [1.48, 2.524, 24.511], [4.42, 1.716, 17.972], [4.266, 4.1, 19.552], [9.455, 4.313, 20.284], [2.916, 6.022, 22.986], [8.165, 9.522, 22.996], [4.282, 2.523, 24.456], [2.172, 4.354, 20.095], [6.724, 2.522, 24.515], [7.886, 0.147, 10.732], [3.38, 8.793, 13.389], [8.167, 2.522, 22.994], [0.491, 7.722, 20.696], [2.914, 2.523, 22.982], [2.799, 2.35, 20.897], [8.266, 2.697, 20.888], [9.578, 7.769, 22.514], [1.83, 0.733, 18.995], [3.906, 7.735, 20.094], [2.254, 6.812, 17.482], [4.324, 7.77, 22.504], [1.898, 9.476, 17.056], [9.743, 0.814, 19.27], [6.085, 5.057, 11.182], [9.675, 9.008, 17.226], [0.46, 5.631, 20.53], [7.206, 1.667, 12.137], [0.491, 9.608, 21.062], [10.138, 5.537, 13.108], [5.515, 1.102, 13.31], [4.181, 0.848, 19.913], [0.397, 1.94, 14.556], [4.059, 7.24, 18.059], [5.609, 8.737, 16.868], [4.927, 3.594, 17.343], [0.523, 3.066, 20.452], [3.838, 3.919, 14.0], [2.247, 2.04, 12.909], [8.905, 8.955, 14.811], [9.167, 0.923, 16.179], [2.424, 6.367, 12.973], [7.378, 7.789, 18.151], [5.976, 1.907, 20.284]]}, "structure_after_r2SCAN": {"cell_angstrom": [10.5, 10.5, 30.0], "elements": "O O O O Si Si O Si Si Si Si O O Si O O O O Si O O O Si O O O Si Si O Si Si Si Si O O O O Si O O O Si O Si O O O O Si O O O O O O Si Si O Si O O O O O Si O O O O Si O O Hf O O O O O O O O O O O O O O Hf O Hf O Hf O O Hf O O O O O Hf Hf O Hf O O O O O Hf O Hf Hf Hf O Hf O Hf O Hf O O O O O O Hf Hf Hf O Hf O O O Hf Hf Hf O O O O Hf Hf O O O Ce O O Ce O O O Ce Ce O Sr Ce O Ce O Sr O O O O", "tags": "1110011010111111010010010010010001010111011110111000001101001110101001011121111211222112221122121211212122222221122212121212111222121121211211121111111111111111111111", "positions_angstrom": [[1.492, 2.487, 10.171], [9.616, 4.311, 15.241], [1.06, 10.314, 14.531], [1.158, 9.436, 7.558], [10.282, 9.322, 8.364], [8.009, 9.378, 11.751], [7.819, 0.655, 18.047], [3.871, 9.848, 6.872], [9.259, 4.612, 13.7], [7.702, 5.45, 6.823], [3.968, 0.17, 9.724], [4.292, 7.506, 11.141], [1.667, 4.682, 11.443], [0.393, 9.308, 11.422], [1.555, 1.974, 16.339], [7.285, 7.797, 14.878], [6.388, 6.367, 6.624], [7.852, 3.674, 10.513], [8.786, 3.986, 9.216], [4.925, 8.612, 6.702], [10.279, 4.433, 9.591], [4.45, 1.598, 9.193], [5.206, 7.167, 7.385], [7.676, 2.997, 16.825], [5.641, 7.363, 8.95], [8.546, 9.056, 5.784], [1.762, 1.417, 11.414], [4.771, 2.083, 7.68], [7.656, 3.997, 6.089], [1.314, 4.113, 10.002], [1.164, 9.407, 5.946], [3.706, 4.853, 8.28], [9.131, 0.048, 6.187], [4.824, 4.812, 9.486], [3.899, 6.18, 7.345], [7.808, 10.19, 13.135], [9.299, 10.493, 7.817], [9.526, 7.983, 17.872], [6.892, 0.797, 15.634], [5.599, 3.734, 12.238], [9.624, 7.906, 7.903], [6.893, 6.305, 14.504], [1.657, 8.353, 11.696], [8.034, 1.447, 16.64], [5.239, 9.834, 10.269], [0.422, 7.996, 5.538], [0.488, 0.407, 11.736], [5.532, 6.132, 13.565], [5.522, 8.26, 10.352], [3.931, 3.467, 7.448], [6.352, 2.299, 7.548], [4.395, 0.877, 6.637], [0.125, 0.099, 5.48], [2.744, 9.601, 5.687], [7.922, 5.505, 13.407], [1.492, 5.266, 12.921], [9.46, 7.758, 6.268], [2.883, 0.372, 10.861], [7.792, 2.586, 6.894], [8.871, 6.288, 6.048], [9.504, 8.69, 12.044], [6.852, 5.343, 15.815], [6.954, 8.175, 11.187], [8.246, 1.367, 5.905], [5.476, 1.222, 14.89], [8.867, 2.793, 8.106], [4.082, 5.243, 16.224], [2.251, 5.004, 8.979], [7.91, 5.144, 8.429], [3.105, 7.837, 12.29], [3.472, 9.816, 8.46], [0.122, 9.276, 9.868], [1.036, 0.444, 17.582], [2.502, 7.52, 15.621], [2.056, 9.739, 24.49], [9.921, 4.327, 18.325], [3.511, 6.291, 20.918], [9.179, 3.1, 13.044], [6.133, 6.685, 20.455], [7.298, 6.241, 24.493], [5.006, 2.74, 15.31], [1.948, 4.294, 14.123], [2.37, 7.989, 22.673], [10.114, 9.744, 24.44], [10.11, 6.248, 24.448], [4.493, 10.532, 15.298], [3.681, 9.654, 20.844], [6.151, 0.991, 24.061], [4.901, 4.498, 22.48], [8.743, 6.244, 22.971], [8.428, 9.805, 20.834], [7.698, 8.015, 20.149], [4.9, 0.991, 22.475], [7.626, 4.493, 22.677], [8.672, 4.883, 16.983], [7.625, 0.992, 22.677], [8.516, 6.024, 20.837], [4.856, 6.251, 24.438], [2.537, 4.983, 18.322], [7.229, 4.79, 18.638], [6.154, 4.493, 24.065], [8.358, 1.117, 19.928], [7.624, 7.993, 22.679], [6.585, 4.716, 20.505], [2.374, 0.991, 22.673], [10.153, 0.993, 22.487], [10.112, 2.742, 24.442], [7.299, 9.743, 24.493], [2.371, 4.495, 22.667], [3.488, 9.74, 22.957], [4.857, 9.744, 24.43], [1.35, 1.233, 20.633], [2.75, 9.434, 15.113], [0.908, 0.991, 24.068], [10.152, 4.495, 22.488], [6.15, 7.992, 24.065], [9.609, 6.736, 16.858], [0.909, 4.492, 24.068], [2.411, 7.808, 19.072], [0.906, 7.99, 24.071], [6.025, 9.221, 19.678], [2.055, 6.238, 24.491], [9.953, 7.801, 19.441], [2.055, 2.745, 24.484], [4.951, 1.829, 17.933], [4.849, 4.29, 19.614], [10.018, 4.556, 20.254], [3.491, 6.242, 22.96], [8.741, 9.743, 22.969], [4.858, 2.743, 24.429], [2.72, 4.517, 20.191], [7.299, 2.742, 24.489], [7.969, 0.154, 10.739], [3.644, 8.871, 13.327], [8.743, 2.742, 22.967], [1.131, 7.907, 20.593], [3.49, 2.744, 22.955], [3.342, 2.543, 20.891], [8.768, 2.962, 20.834], [10.153, 7.99, 22.487], [2.378, 0.948, 19.019], [4.457, 7.91, 20.029], [2.987, 6.699, 17.384], [4.9, 7.991, 22.477], [2.5, 9.802, 17.032], [10.277, 1.096, 19.251], [6.142, 5.174, 11.134], [10.214, 9.286, 17.231], [1.015, 5.832, 20.609], [7.476, 1.759, 12.15], [0.973, 9.798, 20.937], [10.426, 5.607, 13.082], [5.794, 1.362, 13.292], [4.73, 0.991, 19.939], [0.666, 2.072, 14.575], [4.708, 7.394, 18.022], [6.079, 9.122, 16.95], [5.45, 3.761, 17.532], [1.031, 3.262, 20.439], [4.176, 4.566, 14.331], [2.102, 2.074, 12.812], [9.358, 9.093, 14.848], [9.472, 1.137, 15.952], [2.7, 6.378, 12.934], [7.91, 8.119, 18.159], [6.522, 2.106, 20.186]]}, "run_times": ["melt and quench of 2 cells with the learned potential PET-MAD, 64 runs (166 atoms): 2,033 to 5,588 s each on 4 vCPUs (AMD EPYC, Intel Xeon).", "r²SCAN relaxation, 128 runs (166 atoms): 487 to 14,001 s each on 16 vCPUs (AMD EPYC, Intel Xeon).", "HSE06 single point, 4 runs (166 atoms): 531 to 1,068 s each on 16 vCPUs (AMD EPYC, Intel Xeon)."]}